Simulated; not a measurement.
{"formula": "Y6AsP3Se2", "space_group": "C2/m", "property": "Bader charges", "method": {"name": "r²SCAN, with Bader's analysis of the density", "program": "our DFT code", "known_error": "In our tests on over 100 crystals, our DFT code's and VASP's mean charges of an element differed by 0.01 e in the median, and by about 0.3 e at most, in perchlorates, where our DFT code's match a calculation with all the electrons."}, "notes": ["A Bader charge is not an oxidation state: in a salt it's usually smaller, and in an alloy it also counts how the atoms share the space.", "Our own script averages the atoms' charges, and gives any maximum of the density on a bond between two like atoms of a non-metal or metalloid to those atoms.", "Electrons between the atoms, as in an electride, count as an atom's unless the density has a maximum there."], "values": {"mean_charges_e": {"Y": 1.81, "As": -1.89, "P": -2.0, "Se": -1.5}, "mean_basin_volumes_Å3": {"Y": 15.4, "As": 33.2, "P": 30.9, "Se": 31.9}}, "structure": {"cell": {"a": 17.682, "b": 4.04, "c": 8.135, "beta": 103.71}, "sites": [["Y", "4i", 0.1617, 0, 0.595], ["Y", "4i", 0.1678, 0, 0.0717], ["Y", "4i", 0.4964, 0, 0.2517], ["As", "2a", 0, 0, 0], ["P", "2c", 0, 0, 0.5], ["P", "4i", 0.3322, 0, 0.1668], ["Se", "4i", 0.3321, 0, 0.6639]], "relaxed_in": "r²SCAN", "starting_structure": "a calculated one from the Alexandria database"}, "ground_state": {"method": "r²SCAN", "program": "our DFT code", "energy_above_hull_meV_per_atom": 0, "magnetic_order": "none"}, "run_times": {"this_property": ["Our DFT code, r²SCAN single point with Bader charges (12 atoms, 288 k-points): 13 s on 16 vCPUs (AMD EPYC)."]}}